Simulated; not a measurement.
{"material": "amorphous Si₃₇As₃₃Se₃₀", "nominal_atomic_percent": {"As": 33.0, "Se": 30.0, "Si": 37.0}, "how_its_cells_were_made": "A learned potential (a NEP) cooled 6 melts of about 100 atoms (starting temperature 1200 K) at 0.7 K/ps, under 0.3 GPa, and another, PET-MAD, annealed them. VASP, in r²SCAN+rVV10 without spin, then relaxed each glass's atoms and volume at 0 K. The melts were cooled under a load, which was chosen to bring six trial glasses near their measured densities. So fast a quench leaves more disorder than a real glass has, and the composition may really crystallise or unmix.", "cells": 6, "density": {"method": "The volume that VASP's r²SCAN+rVV10 gave after the learned potential's quench.", "known_error": "It was about 4% under the measured density in 32 chalcogenide glasses and films.", "g_per_cm3": 3.72}, "thermal_conductivity": {"method": "Calculated by the harmonic theory of Allen and Feldman, in r²SCAN+rVV10 without spin, by our plane-wave PAW DFT code. That relaxed each cell's atoms again at its volume, to 0.003 eV/Å, and found its force constants by perturbation theory, at 300 eV and Γ. They were interpolated to 4×4×4 wavevectors, with the long-ranged forces of the Born charges. Those forces are left out in cells 1, 4, 5 and 6, and the levels there are smeared by 0.05 eV. A mode's diffusivity sums its couplings to the others by the heat flux, and we gave that sum's delta function a Gaussian's standard deviation of 0.57 to 0.62 meV, which is four spacings of the lower half of the modes. The modes have Bose–Einstein statistics, and the structure is frozen at every temperature. Anharmonicity, the long free paths of sound waves, any electrons' heat and a film's interfaces are left out.", "known_error": "It usually reads low, and it failed its check on changes. For about 35 chalcogenide glasses and films at room temperature, it gave a median of about 0.75 of the measured value, and 0.6 to 1.15 for eight in ten. Most bulk selenides read about 0.7, as did Ge₂Sb₂Te₅, the best-measured film, while one laboratory's films and two Te-rich glasses mostly read high. It followed the changes among bulk Ge–Ga–Se glasses, but among like tellurides it did worse than assuming none. Other temperatures are unchecked, and many such glasses soften or crystallise below 600 K.", "numerical_tests": "In tests on about ten chalcogenide cells, another k-point moved the value at 300 K by up to 4%, and the recommended 500 eV by about 1% at most. Leaving out the Born charges' forces lowered it by 2 to 6%. VASP's force constants, with our own sum, gave 7% more in one cell. Twice the atoms moved GeSe₂'s by −1 ± 3%.", "at_300_k_w_per_m_k": 0.195, "its_standard_error_over_the_cells": 0.003, "by_cell_at_300_k_w_per_m_k": {"1": 0.191, "2": 0.191, "3": 0.2, "4": 0.188, "5": 0.205, "6": 0.197}, "thermal_diffusivity_at_300_k_mm2_per_s": 0.139, "by_temperature_w_per_m_k": {"100 K": 0.162, "150 K": 0.179, "200 K": 0.187, "250 K": 0.192, "300 K": 0.195, "400 K": 0.199, "500 K": 0.2, "600 K": 0.201}, "notes_on_the_results": {"cautions": ["Cell 5: Its response to a field was very uneven, or off by over 10% by the program's estimate, so it was run again without the field.", "Cell 6: Its response to a field was very uneven, or off by over 10% by the program's estimate, so it was run again without the field."]}}, "minimum_thermal_conductivity": {"method": "Cahill and Pohl's formula, for comparison, with the speeds of sound from Voigt's averages of VASP's r²SCAN+rVV10 elastic constants. For those a learned potential proposed how the ions follow a strain.", "known_error": "It reads high. For about 35 chalcogenides, the value at 300 K was a median 1.3 times the measured one, and 1.1 to 2.1 for eight in ten. Such cells' Young's moduli average about 14% under the measured ones, so the speeds are probably a little low.", "longitudinal_and_transverse_speeds_km_per_s": [3.3, 1.88], "at_300_k_w_per_m_k": 0.43, "at_high_temperature_w_per_m_k": 0.44}, "thermodynamics": {"method": "Our harmonic sums over the same r²SCAN+rVV10 modes of our DFT code, at constant volume.", "known_error": "They weren't checked against measurements. They leave out anharmonicity, expansion, the glass transition and the configurational entropy.", "heat_capacity_j_per_g_k": {"100 K": 0.227, "150 K": 0.293, "200 K": 0.335, "250 K": 0.361, "300 K": 0.377, "400 K": 0.396, "500 K": 0.406, "600 K": 0.411}, "vibrational_entropy_at_300_k_j_per_k_and_mole_of_atoms": 31.8, "zero_point_energy_mev_per_atom": 40.5}, "vibrations": {"method": "Our sums over the same harmonic r²SCAN+rVV10 modes and Allen–Feldman diffusivities of our DFT code, with the cells pooled. A participation ratio is 1 where all atoms share a mode's energy equally.", "known_error": "They weren't checked against measurements. In four cells of various glasses, VASP's wavenumbers agreed within about 5 cm⁻¹ (root mean square). So small a cell describes the lowest band poorly, and overstates a localised mode's participation ratio.", "columns": ["per cent of the modes", "their mean diffusivity in mm²/s", "per cent of the conductivity at 300 K", "their mean participation ratio at Γ", "per cent of the infrared intensity at Γ, by the Born charges of cells 2 and 3"], "by_wavenumber_per_cm": {"0 to 50": [7.5, 0.461, 27.8, 0.31, 0.5], "50 to 100": [18.3, 0.245, 35.8, 0.37, 2.6], "100 to 150": [18.8, 0.149, 22.0, 0.4, 2.7], "150 to 200": [9.6, 0.062, 4.6, 0.24, 2.7], "200 to 250": [9.9, 0.023, 1.7, 0.12, 5.7], "250 to 300": [3.9, 0.013, 0.4, 0.08, 5.4], "300 to 350": [5.5, 0.02, 0.7, 0.08, 24.5], "350 to 400": [11.3, 0.056, 3.9, 0.15, 33.6], "400 to 450": [9.8, 0.048, 2.7, 0.13, 14.7], "450 to 500": [4.5, 0.017, 0.4, 0.06, 7.0], "500 to 550": [1.0, 0.002, 0.0, 0.03, 0.6]}}, "run_times": ["r²SCAN+rVV10 relaxation, perturbation theory and Allen–Feldman sums in our DFT code, 4 runs (97 to 103 atoms): 450 to 760 s each on 16 vCPUs (AMD EPYC).", "r²SCAN+rVV10 relaxation, perturbation theory with a field and Allen–Feldman sums in our DFT code, 4 runs (97 to 103 atoms): 575 to 907 s each on 16 vCPUs (AMD EPYC)."]}